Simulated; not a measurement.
{"formula": "Na2PdPb", "space_group": "C2/m", "property": "plasma frequency and Fermi velocity", "method": {"name": "r²SCAN", "program": "The DFT code and BoltzTraP2 26.3.1", "known_error": "In our tests on 28 metals, its plasma frequencies missed the measured ones by 13% in the median and were mostly too high, most of all in the magnets Fe and FeSn, at 1.7 and 2.6 times the measured."}, "notes": ["BoltzTraP2 interpolated the bands from 852 irreducible k-points. The sums over the Fermi surface are at 300 K, without spin–orbit coupling. The plasma frequency is Drude's, unscreened. All electrons are taken to have one mean free path λ, which isn't calculated. Correlations that make electrons heavier are left out."], "caution": "The crystal's structure or ground state is in some doubt; see the notes after the results.", "values": {"plasma_frequency_eV": 2.96, "rms_fermi_velocity_1e5_m_per_s": 4.44, "resistivity_times_mean_free_path_1e-16_ohm_m2": 27.5, "lowest_plasma_frequency_eV": 2.41, "highest_plasma_frequency_eV": 3.51, "resistivity_times_mean_free_path_along_best_axis_1e-16_ohm_m2": 22.0, "resistivity_times_mean_free_path_along_worst_axis_1e-16_ohm_m2": 34.8}, "structure": {"cell": {"a": 11.098, "b": 4.933, "c": 8.303, "beta": 115.98}, "sites": [["Na", "2a", 0, 0, 0], ["Na", "2c", 0, 0, 0.5], ["Na", "4i", 0.3662, 0, 0.1809], ["Pd", "4i", 0.2206, 0, 0.3954], ["Pb", "4i", 0.3216, 0, 0.7599]], "relaxed_in": "r²SCAN", "starting_structure": "a calculated one from the Alexandria database"}, "ground_state": {"method": "r²SCAN", "program": "dft", "energy_above_hull_meV_per_atom": 22, "magnetic_order": "none"}, "notes_on_the_results": {"notes": ["The plasma frequency is 3.51 eV along b, 2.85 at 2° from the normal to the ab plane and 2.41 at 2° from a, with a root mean square of 2.96. On their own k-mesh, these sums have 0.43 states per eV and atom at the Fermi level.", "The resistivity times λ is 22.0 × 10⁻¹⁶ Ω m² along b, 28.5 at 7° from the normal to the ab plane and 34.8 at 7° from a, with a harmonic mean of 27.5.", "The remaining notes are on the crystal's structure and ground state.", "Learned potentials relaxed some other structures of this formula and put them higher, and DFT didn't calculate them, so one may still be lower."]}, "run_times": {"this_property": ["r²SCAN single point with band energies, 5 runs (8 atoms, 240 k-points): from 8 s to 20 s (both of those: bands at 320 k-points) on 16 vCPUs, summing to 68 s.", "BoltzTraP2, band interpolation and Boltzmann transport, 3 runs (8 atoms, 4 bands): from 4 s (116 irreducible k-points) to 6 s (852 irreducible k-points) on 4 vCPUs (Intel Xeon), summing to 14 s.", "Together these used 19 vCPU-minutes."]}}